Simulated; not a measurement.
{"formula": "Rb2U2HfSe6", "space_group": "C2/m", "property": "band gap", "method": {"name": "HSE06, without phonons or spin–orbit coupling", "program": "dft", "known_error": "We have no test on such magnets, and in our tests on four magnetic dioxides of actinides HSE06 missed the measured gap by 0.3 eV on average."}, "notes": ["Whether the gap is direct is judged in the zone of the magnetic cell, which is twice as large as the crystal's primitive cell and folds its bands.", "HSE06 with spin–orbit coupling isn't set up here for magnets.", "Spin–orbit coupling, which is left out, splits a partly filled f shell, and may change this gap markedly.", "The remaining notes are on the crystal's structure and ground state.", "A partly filled 5f shell has several states in r²SCAN, and a calculation can end in one that is up to 0.1 eV per atom above the lowest, with another gap and another ranking of the magnetic orders.", "The ground state's moments on uranium are the spins alone, without the orbital moments that spin–orbit coupling brings. The real moments on uranium, and their order, may be quite different, or they may vanish.", "r²SCAN puts the filled 5f levels of uranium too high and the empty ones too low, so the real gap may be much wider than r²SCAN's.", "The ground state's band edges weren't searched for again with spin–orbit coupling, so its gap with that may be too wide. The ground state's two gaps alone don't show whether spin–orbit coupling has inverted the bands.", "r²SCAN+rVV10 can choose the wrong magnetic order, or give one to a crystal that really has none."], "values": {"band_gap_eV": 0.96, "gap_type": "indirect", "least_direct_gap_eV": 0.99, "band_gap_with_spin_orbit_eV": null}, "structure": {"cell": {"a": 7.173, "b": 12.272, "c": 8.429, "beta": 107.01}, "sites": [["Rb", "4g", 0, 0.1723, 0], ["U", "4h", 0, 0.3334, 0.5], ["Hf", "2c", 0, 0, 0.5], ["Se", "4i", 0.2419, 0, 0.306], ["Se", "8j", 0.2242, 0.1548, 0.6955]], "relaxed_in": "r²SCAN+rVV10", "starting_structure": "a calculated one from the Alexandria database"}, "ground_state": {"method": "r²SCAN+rVV10", "program": "dft", "energy_above_hull_meV_per_atom": 17, "band_gap_eV": 0.3, "band_gap_with_spin_orbit_eV": 0.2, "magnetic_order": "antiferromagnetic"}, "run_times": {"this_property": ["HSE06 single point with band energies, 2 runs (22 atoms, 12 k-points, bands at 9 k-points, spin-polarised): 27 to 37 min each on 32 vCPUs (Intel Xeon).", "PBEsol+U single point, 2 runs (22 atoms, 4 k-points, spin-polarised): 41 s to 11 min each on 4 vCPUs (Intel Xeon).", "PBEsol+U search for the lowest filling of the orbitals (22 atoms, 4 k-points, spin-polarised, light settings): 6.0 min on 4 vCPUs (Intel Xeon).", "Together these used 35 vCPU-hours."]}}